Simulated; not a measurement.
{"formula": "Rh2WGa", "space_group": "P4/mmm", "property": "Bader charges", "method": {"name": "r²SCAN, with Bader's analysis of the density", "program": "our DFT code", "known_error": "In our tests on over 100 crystals, our DFT code's and VASP's mean charges of an element differed by 0.01 e in the median, and by about 0.3 e at most, in perchlorates, where our DFT code's match a calculation with all the electrons."}, "notes": ["A Bader charge is not an oxidation state: in a salt it's usually smaller, and in an alloy it also counts how the atoms share the space.", "Our own script averages the atoms' charges, and gives any maximum of the density on a bond between two like atoms of a non-metal or metalloid to those atoms.", "Electrons between the atoms, as in an electride, count as an atom's unless the density has a maximum there.", "The values leave out spin–orbit coupling."], "structure": {"cell": {"a": 2.815, "c": 7.086}, "sites": [["Rh", "2g", 0, 0, 0.2645], ["W", "1c", 0.5, 0.5, 0], ["Ga", "1d", 0.5, 0.5, 0.5]], "relaxed_in": "r²SCAN", "starting_structure": "a calculated one from the Alexandria database"}, "values": {"mean_charges_e": {"Rh": -0.69, "W": 0.8, "Ga": 0.58}, "mean_basin_volumes_Å3": {"Rh": 15.7, "W": 14.0, "Ga": 10.8}}, "ground_state": {"method": "r²SCAN", "program": "our DFT code", "energy_above_hull_meV_per_atom": 15, "magnetic_order": "none"}, "run_times": {"this_property": ["Our DFT code, r²SCAN single point with Bader charges (4 atoms, 3,888 k-points): 24 s on 4 vCPUs (AMD EPYC)."]}}